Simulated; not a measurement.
{"formula": "Rb2U3PuO12", "space_group": "R-3m", "property": "relaxed structure and formation energy", "method": {"name": "r²SCAN", "program": "dft", "known_error": "On compounds of Pa to Cm in our tests, with or without rVV10, it missed over 50 measured formation enthalpies by 0.07 to 0.08 eV per atom and 147 volumes by 2.2% on average."}, "notes": ["A learned potential took the relaxation's first steps, and DFT finished it. No distortion of lower symmetry was looked for, except any that an order of spins or orbitals brings, so the crystal may be unstable against one.", "The values with spin–orbit coupling rest on a further run, with no atom moved and the spins started along c. All the others leave it out. With Pa to Cm we haven't tested the coupling's effect on the formation energy against measurement, and it can differ much between functionals and between programs.", "The hull is built from a list of measured and predicted phases of these elements, in the same method. Most of those were relaxed by a learned potential and then loosely by DFT, which in a few left the potential's cell as it was.", "In our tests the cohesive energies of Th to Cm missed by up to 1 eV per atom.", "The density takes Pu's mass number as 244.", "A label such as O1 counts that element's sites, in the structure's order.", "The formation energy is relative to bcc Rb, α-U, distorted δ-Pu (not its usual form, antiferromagnetic in r²SCAN, unlike the real metal) and O₂ molecules.", "Our list of phases has no other structure of this formula, so none was compared.", "A partly filled 5f shell has several states in r²SCAN, and a calculation can end in one that is up to 0.1 eV per atom above the lowest, with another gap and another ranking of the magnetic orders.", "The moments on plutonium are the spins alone, without the orbital moment, which opposes the spin and is usually as large or larger. The real moments on plutonium, and their order, may be quite different, or they may vanish.", "Uranium and plutonium have no stable isotopes, so this crystal is radioactive.", "Its two gaps alone don't show whether spin–orbit coupling has inverted the bands.", "With spin–orbit coupling a gap in r²SCAN is usually too narrow, unless the bands are inverted, so it needn't be nearer the real one than the gap without.", "r²SCAN can choose the wrong magnetic order, or give one to a crystal that really has none."], "caution": "Some of these results are doubtful; see the notes after them.", "values": {"formation_energy_eV_per_atom": -3.122, "energy_above_hull_meV_per_atom": 68, "cohesive_energy_eV_per_atom": 6.19, "band_gap_eV": 1.1, "gap_is_direct": false, "least_direct_gap_eV": 1.13, "density_g_per_cm3": 6.19, "volume_Å3_per_atom": 19.69, "magnetic_order": "ferromagnetic", "kind_of_order_is_decided_in_this_method": false, "net_moment_μB_per_formula_unit": 4.0, "formation_energy_with_spin_orbit_eV_per_atom": -3.175, "band_gap_with_spin_orbit_eV": 0.8, "dimensions_of_bonding": 3, "is_polar": false, "nearest_neighbours_Å": {"U–O": 2.01, "Pu–O": 2.22, "Rb–O": 3.12}, "neighbours": {"Rb": "6 O (3 at 3.12 and 3 at 3.40 Å) [3 more O at 3.93 Å]", "U": "6 O (2 at 2.01 and 4 at 2.11 Å) [UO₆ octahedron]", "Pu": "6 O at 2.22 Å [PuO₆ octahedron]", "O1": "2 U at 2.11 Å (142° apart) and 1 Rb at 3.40 Å", "O2": "1 U at 2.01 Å, 1 Pu at 2.22 Å and 1 Rb at 3.12 Å"}, "shortest_distances_of_other_pairs_Å": {"U–Pu": 3.95, "U–U": 3.99}, "lowest_mixture_of_other_formulas": [{"formula": "Rb2U2O7", "space_group": "Imma", "share_of_atoms": 0.611, "formation_energy_eV_per_atom": -3.064, "structure_is_by_analogy": true}, {"formula": "UO3", "space_group": "I4/mmm", "share_of_atoms": 0.222, "formation_energy_eV_per_atom": -3.24, "structure_is_from": "our own calculations"}, {"formula": "PuO2", "space_group": "Fm-3m", "share_of_atoms": 0.167, "formation_energy_eV_per_atom": -3.581, "structure_is_from": "the Materials Project"}], "energy_above_that_mixture_meV_per_atom": 68}, "structure": {"cell": {"a": 7.989, "c": 19.238}, "sites": [["Rb", "6c", 0, 0, 0.3414], ["U", "9d", 0.5, 0, 0.5], ["Pu", "3a", 0, 0, 0], ["O", "18h", 0.1229, 0.8771, 0.1883], ["O", "18h", 0.1323, 0.8677, 0.9349]], "relaxed_in": "r²SCAN", "before_relaxation": {"source": "a calculated one from the Alexandria database", "space_group": "R-3m", "cell": {"a": 8.01, "c": 19.165}, "sites": [["Rb", "6c", 0, 0, 0.3595], ["U", "9d", 0.5, 0, 0.5], ["Pu", "3a", 0, 0, 0], ["O", "18h", 0.1249, 0.8751, 0.1873], ["O", "18h", 0.1324, 0.8676, 0.9364]]}}, "notes_on_the_results": {"notes": ["Through its 6 O, U shares corners with 4 U (U–O–U 142°) and 2 Pu. Through its 6 O, Pu shares corners with 6 U. That count leaves out Rb.", "The Rb₂U₂O₇ in the mixture lies 12 meV per atom below a measured form, which is in space group P2_1/c (COD 1529012).", "The magnetic order is undecided, since the lowest states are too close to rank with confidence. The spins lie 7.9 Å or more apart and hardly couple, so they would be paramagnetic at all but the lowest temperatures.", "The band gap is indirect, from the zone-boundary point k = (0.5, 0, 0.5) to the zone-boundary point k = (0, 0, 1.5). Both edges of the gap belong to the majority spin. The least direct gap within one spin lies at Γ. r²SCAN puts the filled 5f levels of plutonium too high and the empty ones too low, so the real gap may be much wider than r²SCAN's, as it was by 1.5 to 2 eV in our tests of three dioxides. Here k is in the reciprocal axes of the conventional cell."]}, "run_times": {"relaxation_and_ground_state": ["The learned potential PET-OMat, first guess at the structure, which DFT may not use (18 atoms): 6 s on 4 vCPUs (Intel Xeon).", "r²SCAN single point, 4 runs (spin-polarised): from 47 s (18 atoms, 32 k-points, light settings) to 82 s (36 atoms, 16 k-points, light settings) on 4 vCPUs (Intel Xeon), summing to 4.2 min.", "r²SCAN single point, 5 runs (spin-polarised): from 43 s (36 atoms, 16 k-points, light settings) to 73 s (18 atoms, 128 k-points) on 16 vCPUs, summing to 4.4 min.", "r²SCAN relaxation (18 atoms, 4×4×4 k-mesh, spin-polarised, 12 steps): 3.7 min on 16 vCPUs (Intel Xeon).", "r²SCAN single point with band energies, 2 runs (18 atoms, 128 k-points, spin-polarised): 34 s (bands at 39 k-points) and 58 s (bands at 19 k-points) on 16 vCPUs (Intel Xeon).", "r²SCAN single point with band energies (18 atoms, 16 k-points, bands at 11 k-points, spin-polarised): 63 s on 4 vCPUs (Intel Xeon).", "r²SCAN+SOC single point with band energies, 2 runs (18 atoms, 16 k-points): 1.9 min (bands at 11 k-points) and 9.2 min (with a search for the band edges over many further k-points) on 16 vCPUs (Intel Xeon).", "Together these used 5.9 vCPU-hours."]}}